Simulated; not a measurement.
{"series": "on α-cristobalite SiO₂(101) with 4.9 single silanols per nm²: first M(dmap)₂ binds at O–H and loses dmap as Hdmap; and in this step H₂O replaces the grafted group's dmap with OH, releasing Hdmap", "what_changes": "the central atom M", "about": "These values are gathered from the members' own records, and the series may have further members that aren't given here. A pair of members is compared in the methods that have both. The methods disagree on it if two put it in opposite orders, each by more than any stated margin, and it's otherwise too close to tell if one is within that margin. Signs are counted likewise. A percentage is null where the mean size is within the margin. Agreement between methods doesn't show that they're right.", "quantities": [{"quantity": "the barrier from the lowest earlier minimum on the surface to the saddle, in eV"}, {"quantity": "the largest rise on the whole way from the reactants to the products, any desorption included, in eV", "methods_and_checks": [{"for": ["Cu"], "about": "Plane-wave PAW DFT on slabs in the DFT code, with no zero-point terms. A learned potential proposed the structures, r²SCAN+rVV10 converged them, and any other method is a single point on those. This sort of step missed our check against measurements. Against 4 measured apparent activation energies, of silanes with silica's OH and of water with Al–CH₃, with zero-point terms added, r²SCAN+rVV10 was off by 0.27 eV on average (31% of their mean size), and too low in 2. On the same structures the error was 0.26 eV (30%) in HSE06-D3(BJ), 0.28 eV (33%) in rev-vdW-DF2, 0.48 eV (56%) in RPBE. Of 5 differences over 0.3 eV between those cases, r²SCAN+rVV10 had the right sign in 3, and was off by 0.45 eV (55%) on average. One reference was measured in supercritical CO₂, and one is our slope through two measured rates. No barrier of a metal precursor, or on a nitride, was checked. As a rough test of energies, one molecule's ligand exchanges in r²SCAN+rVV10 released this share of a whole cycle's measured heat, which includes the film's condensation: 72% for Al₂O₃. RPBE has no dispersion term, so can put a state that dispersion binds, as it does a large adsorbed molecule, far too high. The methods' agreement is therefore also counted without it. A value “on a cluster” is a hybrid's on the slab, corrected to the named method on a cluster that is cut from it, and so isn't independent of that hybrid's."}, {"for": ["Ni"], "about": "Plane-wave PAW DFT on slabs in the DFT code, with no zero-point terms. A learned potential proposed the structures, r²SCAN+rVV10 converged them, and any other method is a single point on those. This sort of step missed our check against measurements. Against 4 measured apparent activation energies, of silanes with silica's OH and of water with Al–CH₃, with zero-point terms added, r²SCAN+rVV10 was off by 0.27 eV on average (31% of their mean size), and too low in 2. On the same structures the error was 0.26 eV (30%) in HSE06-D3(BJ), 0.28 eV (33%) in rev-vdW-DF2, 0.48 eV (56%) in RPBE. Of 5 differences over 0.3 eV between those cases, r²SCAN+rVV10 had the right sign in 3, and was off by 0.45 eV (55%) on average. One reference was measured in supercritical CO₂, and one is our slope through two measured rates. No barrier of a metal precursor, or on a nitride, was checked. As a rough test of energies, one molecule's ligand exchanges in r²SCAN+rVV10 released this share of a whole cycle's measured heat, which includes the film's condensation: 72% for Al₂O₃. RPBE has no dispersion term, so can put a state that dispersion binds, as it does a large adsorbed molecule, far too high. The methods' agreement is therefore also counted without it."}], "members": [{"member": "Cu", "r²SCAN+rVV10": 2.18, "HSE06-D3(BJ)": 2.09, "rev-vdW-DF2": 2.03, "RPBE": 0.96, "ωB97M-V on a cluster": 2.12}, {"member": "Ni", "note": "Its own record lists a doubt.", "r²SCAN+rVV10": 2.09, "HSE06-D3(BJ)": 1.98, "rev-vdW-DF2": 1.77, "RPBE": 0.76, "ωB97M-V": 2.0}], "agreement": {"margin": 0.03, "all methods but RPBE and ωB97M-V on a cluster": {"on_each_member's_sign": {"agree": 2, "disagree": 0}, "on_each_pair's_order": {"agree": 1, "disagree": 0}}, "all methods": {"on_each_member's_sign": {"agree": 2, "disagree": 0}, "on_each_pair's_order": {"agree": 1, "disagree": 0}}, "HSE06-D3(BJ) against r²SCAN+rVV10": {"on_each_member's_sign": {"agree": 2, "disagree": 0}, "on_each_pair's_order": {"agree": 1, "disagree": 0}, "mean_difference": -0.1, "mean_absolute_difference_as_percent_of_the_mean_size": 4.7, "mean_absolute_difference_in_changes_between_members_as_percent_of_their_mean_size": 22.2}, "rev-vdW-DF2 against r²SCAN+rVV10": {"on_each_member's_sign": {"agree": 2, "disagree": 0}, "on_each_pair's_order": {"agree": 1, "disagree": 0}, "mean_difference": -0.235, "mean_absolute_difference_as_percent_of_the_mean_size": 11.0, "mean_absolute_difference_in_changes_between_members_as_percent_of_their_mean_size": 188.9}, "RPBE against r²SCAN+rVV10": {"on_each_member's_sign": {"agree": 2, "disagree": 0}, "on_each_pair's_order": {"agree": 1, "disagree": 0}, "mean_difference": -1.27, "mean_absolute_difference_as_percent_of_the_mean_size": 59.7, "mean_absolute_difference_in_changes_between_members_as_percent_of_their_mean_size": 122.2}}}, {"quantity": "the saddle's energy from the gas, in eV"}, {"quantity": "the adsorption energy, in eV", "methods_and_checks": [{"for": ["Cu"], "about": "Plane-wave PAW DFT on slabs in the DFT code, with no zero-point terms. A learned potential proposed the structures, r²SCAN+rVV10 converged them, and any other method is a single point on those. This sort of step missed our check against measurements. Against 4 measured apparent activation energies, of silanes with silica's OH and of water with Al–CH₃, with zero-point terms added, r²SCAN+rVV10 was off by 0.27 eV on average (31% of their mean size), and too low in 2. On the same structures the error was 0.26 eV (30%) in HSE06-D3(BJ), 0.28 eV (33%) in rev-vdW-DF2, 0.48 eV (56%) in RPBE. Of 5 differences over 0.3 eV between those cases, r²SCAN+rVV10 had the right sign in 3, and was off by 0.45 eV (55%) on average. One reference was measured in supercritical CO₂, and one is our slope through two measured rates. No barrier of a metal precursor, or on a nitride, was checked. As a rough test of energies, one molecule's ligand exchanges in r²SCAN+rVV10 released this share of a whole cycle's measured heat, which includes the film's condensation: 72% for Al₂O₃. RPBE has no dispersion term, so can put a state that dispersion binds, as it does a large adsorbed molecule, far too high. The methods' agreement is therefore also counted without it. A value “on a cluster” is a hybrid's on the slab, corrected to the named method on a cluster that is cut from it, and so isn't independent of that hybrid's."}, {"for": ["Ni"], "about": "Plane-wave PAW DFT on slabs in the DFT code, with no zero-point terms. A learned potential proposed the structures, r²SCAN+rVV10 converged them, and any other method is a single point on those. This sort of step missed our check against measurements. Against 4 measured apparent activation energies, of silanes with silica's OH and of water with Al–CH₃, with zero-point terms added, r²SCAN+rVV10 was off by 0.27 eV on average (31% of their mean size), and too low in 2. On the same structures the error was 0.26 eV (30%) in HSE06-D3(BJ), 0.28 eV (33%) in rev-vdW-DF2, 0.48 eV (56%) in RPBE. Of 5 differences over 0.3 eV between those cases, r²SCAN+rVV10 had the right sign in 3, and was off by 0.45 eV (55%) on average. One reference was measured in supercritical CO₂, and one is our slope through two measured rates. No barrier of a metal precursor, or on a nitride, was checked. As a rough test of energies, one molecule's ligand exchanges in r²SCAN+rVV10 released this share of a whole cycle's measured heat, which includes the film's condensation: 72% for Al₂O₃. RPBE has no dispersion term, so can put a state that dispersion binds, as it does a large adsorbed molecule, far too high. The methods' agreement is therefore also counted without it."}], "members": [{"member": "Cu", "r²SCAN+rVV10": -0.74, "CCSD(T) on a cluster": -0.71, "HSE06-D3(BJ)": -0.72, "rev-vdW-DF2": -0.7, "RPBE": -0.38, "ωB97M-V on a cluster": -0.72}, {"member": "Ni", "note": "Its own record lists a doubt. The program warned of one of its states in rev-vdW-DF2.", "r²SCAN+rVV10": -0.84, "HSE06-D3(BJ)": -0.79, "rev-vdW-DF2": -0.58, "RPBE": -0.35, "ωB97M-V": -0.76}], "agreement": {"margin": 0.03, "all methods but CCSD(T) on a cluster and RPBE and ωB97M-V on a cluster": {"on_each_member's_sign": {"agree": 2, "disagree": 0}, "on_each_pair's_order": {"agree": 0, "disagree": 1}}, "all methods": {"on_each_member's_sign": {"agree": 2, "disagree": 0}, "on_each_pair's_order": {"agree": 0, "disagree": 1}}, "HSE06-D3(BJ) against r²SCAN+rVV10": {"on_each_member's_sign": {"agree": 2, "disagree": 0}, "on_each_pair's_order": {"agree": 1, "disagree": 0}, "mean_difference": 0.035, "mean_absolute_difference_as_percent_of_the_mean_size": 4.4, "mean_absolute_difference_in_changes_between_members_as_percent_of_their_mean_size": 30.0}, "rev-vdW-DF2 against r²SCAN+rVV10": {"on_each_member's_sign": {"agree": 2, "disagree": 0}, "on_each_pair's_order": {"agree": 0, "disagree": 1}, "mean_difference": 0.15, "mean_absolute_difference_as_percent_of_the_mean_size": 19.0, "mean_absolute_difference_in_changes_between_members_as_percent_of_their_mean_size": 220.0}, "RPBE against r²SCAN+rVV10": {"on_each_member's_sign": {"agree": 2, "disagree": 0}, "on_each_pair's_order": {"agree": 0, "disagree": 0, "too_close_to_tell": 1}, "mean_difference": 0.425, "mean_absolute_difference_as_percent_of_the_mean_size": 53.8, "mean_absolute_difference_in_changes_between_members_as_percent_of_their_mean_size": 130.0}}}, {"quantity": "the reaction energy, in eV", "methods_and_checks": [{"for": ["Cu"], "about": "Plane-wave PAW DFT on slabs in the DFT code, with no zero-point terms. A learned potential proposed the structures, r²SCAN+rVV10 converged them, and any other method is a single point on those. This sort of step missed our check against measurements. Against 4 measured apparent activation energies, of silanes with silica's OH and of water with Al–CH₃, with zero-point terms added, r²SCAN+rVV10 was off by 0.27 eV on average (31% of their mean size), and too low in 2. On the same structures the error was 0.26 eV (30%) in HSE06-D3(BJ), 0.28 eV (33%) in rev-vdW-DF2, 0.48 eV (56%) in RPBE. Of 5 differences over 0.3 eV between those cases, r²SCAN+rVV10 had the right sign in 3, and was off by 0.45 eV (55%) on average. One reference was measured in supercritical CO₂, and one is our slope through two measured rates. No barrier of a metal precursor, or on a nitride, was checked. As a rough test of energies, one molecule's ligand exchanges in r²SCAN+rVV10 released this share of a whole cycle's measured heat, which includes the film's condensation: 72% for Al₂O₃. RPBE has no dispersion term, so can put a state that dispersion binds, as it does a large adsorbed molecule, far too high. The methods' agreement is therefore also counted without it. A value “on a cluster” is a hybrid's on the slab, corrected to the named method on a cluster that is cut from it, and so isn't independent of that hybrid's."}, {"for": ["Ni"], "about": "Plane-wave PAW DFT on slabs in the DFT code, with no zero-point terms. A learned potential proposed the structures, r²SCAN+rVV10 converged them, and any other method is a single point on those. This sort of step missed our check against measurements. Against 4 measured apparent activation energies, of silanes with silica's OH and of water with Al–CH₃, with zero-point terms added, r²SCAN+rVV10 was off by 0.27 eV on average (31% of their mean size), and too low in 2. On the same structures the error was 0.26 eV (30%) in HSE06-D3(BJ), 0.28 eV (33%) in rev-vdW-DF2, 0.48 eV (56%) in RPBE. Of 5 differences over 0.3 eV between those cases, r²SCAN+rVV10 had the right sign in 3, and was off by 0.45 eV (55%) on average. One reference was measured in supercritical CO₂, and one is our slope through two measured rates. No barrier of a metal precursor, or on a nitride, was checked. As a rough test of energies, one molecule's ligand exchanges in r²SCAN+rVV10 released this share of a whole cycle's measured heat, which includes the film's condensation: 72% for Al₂O₃. RPBE has no dispersion term, so can put a state that dispersion binds, as it does a large adsorbed molecule, far too high. The methods' agreement is therefore also counted without it."}], "members": [{"member": "Cu", "r²SCAN+rVV10": 1.44, "HSE06-D3(BJ)": 1.37, "rev-vdW-DF2": 1.33, "RPBE": 0.58, "ωB97M-V on a cluster": 1.41}, {"member": "Ni", "note": "Its own record lists a doubt. The program warned of one of its states in rev-vdW-DF2.", "r²SCAN+rVV10": 1.25, "HSE06-D3(BJ)": 1.19, "rev-vdW-DF2": 1.19, "RPBE": 0.41, "ωB97M-V": 1.24}], "agreement": {"margin": 0.03, "all methods but RPBE and ωB97M-V on a cluster": {"on_each_member's_sign": {"agree": 2, "disagree": 0}, "on_each_pair's_order": {"agree": 1, "disagree": 0}}, "all methods": {"on_each_member's_sign": {"agree": 2, "disagree": 0}, "on_each_pair's_order": {"agree": 1, "disagree": 0}}, "HSE06-D3(BJ) against r²SCAN+rVV10": {"on_each_member's_sign": {"agree": 2, "disagree": 0}, "on_each_pair's_order": {"agree": 1, "disagree": 0}, "mean_difference": -0.065, "mean_absolute_difference_as_percent_of_the_mean_size": 4.8, "mean_absolute_difference_in_changes_between_members_as_percent_of_their_mean_size": 5.3}, "rev-vdW-DF2 against r²SCAN+rVV10": {"on_each_member's_sign": {"agree": 2, "disagree": 0}, "on_each_pair's_order": {"agree": 1, "disagree": 0}, "mean_difference": -0.085, "mean_absolute_difference_as_percent_of_the_mean_size": 6.3, "mean_absolute_difference_in_changes_between_members_as_percent_of_their_mean_size": 26.3}, "RPBE against r²SCAN+rVV10": {"on_each_member's_sign": {"agree": 2, "disagree": 0}, "on_each_pair's_order": {"agree": 1, "disagree": 0}, "mean_difference": -0.85, "mean_absolute_difference_as_percent_of_the_mean_size": 63.2, "mean_absolute_difference_in_changes_between_members_as_percent_of_their_mean_size": 10.5}}}]}